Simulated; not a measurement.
{"film": "amorphous Hf₂Si₂O₅N₂", "guest": "Rh", "charge": "0", "method": "Plane-wave PAW DFT in our DFT code, at Γ, in fixed periodic cells with one added atom of the guest. Many starts were proposed by a learned potential, and r²SCAN found every structure here, with a cutoff of 330 eV, coarse grids and a held total spin. Energies are single points at those structures, with a free spin and the program's search for lower electronic states, in r²SCAN, r²SCAN+rVV10 and PBEsol at 570 eV, and in HSE06 and DD-PBE0 at 510 eV. (The cutoffs are smooth, and the program's warnings quote their upper ends, 10% higher.) Another method may prefer another site, spin or path than r²SCAN's. DD-PBE0 is PBE0 with 1/ε∞ of exact exchange, here 0.27. A full shell with a wide gap was tested for a magnetic state only in r²SCAN. There is no spin–orbit coupling, and no thermal or zero-point term. A cell's highest filled and lowest empty Kohn–Sham levels are given where they lie at the guest, shifted for its images, which can put them outside the gap.", "cells": "The film is modelled by 6 periodic cells, with no surface, which were chosen from 12 for a low energy, a wide gap and few dangling bonds. First the learned potential PET-MAD-S 1.6 quenched them from the melt at a median rate of about 70 K/ps, with springs to keep hot anions from pairing. r²SCAN, in an earlier build of our DFT code, then aged each by keeping whichever of over 100 local disturbances lowered it, and r²SCAN+rVV10 relaxed it to zero stress. This record uses 2 of them.", "check_against_measurements": "This film and charge haven't been checked. In the method's main check, which it missed, singly charged ions' barriers in SiO₂ and As₂Se₃ were about a quarter too low. Six looser comparisons were from 56% too low to 31% too high, and four disputed or doubtful measurements were missed by factors of 2 to 9.", "known_errors": "Cells' barriers scatter by a median 21% of their mean. A missed chain leaves a barrier too high, and a missed site too low. Searched twice as hard from another seed, 11 barriers under 2.8 eV moved by a mean of 7% (37% at worst). Higher ones are usually too high: 11 moved by a mean of 12% (39% at worst), mostly downwards. The RPA, at r²SCAN's structures, differed from 113 full shells' barriers by a mean of 4%, and VASP's r²SCAN from 14 barriers by 1%. In cells four times as large, 9 barriers at charge +1 moved by a mean of 1.4%, and 3 other saddles weren't found again. Real films have rarer and deeper traps, and other defects, than a few small cells do.", "film_alone": {"atoms_in_a_cell": {"Hf": 20, "N": 20, "O": 50, "Si": 20}, "density_g_per_cm3": 6.31, "r²SCAN_permittivity_at_Γ_as_a_median_of_three_cells": {"static": 11.9, "optical": 3.76}, "gap_at_Γ_eV": {"r²SCAN": 3.48, "r²SCAN+rVV10": 3.44, "PBEsol": 3.03, "HSE06": 4.38, "DD-PBE0": 5.3}}, "definitions": "A cell's barrier is the highest top on the lowest chain of hops found that takes the guest from its lowest site to a site at least 10 Å away, and counts from the lowest site. The search, in r²SCAN, pulled the guest from the low sites in many directions, ran elastic bands between some of them, converged the saddles that mattered, and relaxed to both sides of each. The other methods were run only at the first site and r²SCAN's one or two highest tops, so they can miss their own highest. It's that atom's own barrier, with no field and no other defect. The charge is the whole cell's, and the barrier has no correction for its images. The film's strain energy is that of its atoms as they stand, with the guest taken away, over the untouched film. Its lasting change compares the last site with the first, each emptied and relaxed. Two of the film's atoms count as bonded up to 0.33 Å over their covalent radii's sum, unless both are Si, Ge, B or P and they share two or more N, O or C neighbours. A bond is listed as broken or made only if their distance also changes by over 0.5 Å, and a metal's contacts with metals, Si or Ge aren't listed.", "this_charge's_mean_energy_over_the_stablest_at_mid-gap_eV": {"r²SCAN": 0.0, "HSE06": 0.24}, "mean_barrier_eV": {"r²SCAN": 1.92, "r²SCAN+rVV10": 1.92, "PBEsol": 2.11, "HSE06": 1.91, "DD-PBE0": 1.92}, "methods_spread_percent_of_r²SCAN's": 10, "methods_agree_on_the_cells'_order": true, "rates": {"about": "log₁₀ of the rate a second of such a move, from each method's mean barrier, with an assumed prefactor of 10¹³ a second, no field, and the film and the charge unchanged. An error of 0.2 eV is 1.5 powers of ten at 400 °C.", "100 °C": {"r²SCAN": -12.9, "r²SCAN+rVV10": -12.9, "PBEsol": -15.5, "HSE06": -12.8, "DD-PBE0": -12.9, "r²SCAN's_slowest_and_fastest_cells": [-13.7, -12.1]}, "400 °C": {"r²SCAN": -1.4, "r²SCAN+rVV10": -1.4, "PBEsol": -2.8, "HSE06": -1.3, "DD-PBE0": -1.4, "r²SCAN's_slowest_and_fastest_cells": [-1.8, -0.9]}}, "by_cell": {"cell 1": {"search": "208 pulls and 21 bands met 66 sites and 10 converged saddles, in 5,980 force calls, of which the last 3,963 gained little or nothing.", "barrier_eV": {"r²SCAN": 1.98, "r²SCAN+rVV10": 2.0, "PBEsol": 2.27, "HSE06": 1.92, "DD-PBE0": 1.94}, "r²SCAN": {"lowest_site": {"film's_bonds_changed": "none", "neighbours_Å": "O 2.14, O 2.17, N 2.27, Hf 2.56", "guest's_Bader_charge_e": 0.14, "guest's_Hirshfeld_moment_μB": 0.84, "highest_filled_level": {"over_the_film's_valence_edge_eV": 1.45, "share_on_the_guest": 0.59}, "lowest_empty_level": {"over_the_film's_valence_edge_eV": 3.25, "share_on_the_guest": 0.61}, "film's_strain_energy_eV": 1.06, "atoms_within_3.6_Å_of_the_guest_xyz": "O -0.27 1.93 -0.87; O 0.03 -1.63 1.43; N -1.60 -1.52 -0.52; Hf 1.75 -0.83 -1.67; O 2.65 0.79 -0.90; Hf -0.09 -2.91 -0.19; Si -1.44 -1.40 -2.22; O 1.86 -2.36 -0.31; Si -2.93 -0.76 0.22; O 0.07 0.78 2.99; O -3.06 0.66 -0.58; Si -0.78 3.09 0.15; O -2.63 -0.42 1.84; O 0.02 -2.31 -2.28; Hf 2.16 -1.71 1.72; N -1.42 0.15 -2.96; N 2.57 0.32 2.07; O -0.85 2.87 1.75; Hf -0.88 -0.84 3.33"}, "highest_top": {"distance_from_the_lowest_site_Å": 8.9, "film's_bonds_changed_since_then": "none", "neighbours_Å": "O 2.20, O 2.22, Hf 2.44, O 2.66", "guest's_Bader_charge_e": 0.25, "cell's_moment_μB": 1.0, "guest's_Hirshfeld_moment_μB": 0.95, "highest_filled_level": {"over_the_film's_valence_edge_eV": 1.74, "share_on_the_guest": 0.84}, "lowest_empty_level": {"over_the_film's_valence_edge_eV": 3.38, "share_on_the_guest": 0.73}, "film's_strain_energy_eV": 0.63}, "hops": [{"top_is": "the highest point of a pull or a band, as no saddle converged", "neighbours_at_the_top_Å": "O 1.95, N 2.10, Hf 2.60, Hf 2.79", "neighbours_there_Å": "O 2.06, N 2.20, N 2.52, Hf 2.62, Hf 2.64", "guest_moves_Å": 2.8, "film's_largest_move_Å": 1.2, "lesser_sites_passed": 1}, {"neighbours_at_the_top_Å": "O 2.14, N 2.22, N 2.28, Hf 2.56, Hf 2.69", "neighbours_there_Å": "N 2.09, N 2.11, Si 2.23, O 2.23, O 2.56, Hf 2.74", "guest_moves_Å": 1.4, "film's_largest_move_Å": 1.1}, {"neighbours_at_the_top_Å": "O 1.99, N 2.16, Si 2.21, O 2.22", "neighbours_there_Å": "O 1.99, O 2.04, Si 2.18, N 2.36, O 2.46", "guest_moves_Å": 2.2, "film's_largest_move_Å": 0.7}, {"neighbours_at_the_top_Å": "O 2.01, O 2.04, Si 2.17, O 2.67", "neighbours_there_Å": "O 2.04, O 2.08, Si 2.18, O 2.52", "guest_moves_Å": 1.0, "film's_largest_move_Å": 0.2}, {"top_is": "the highest point of a pull or a band, as no saddle converged", "neighbours_at_the_top_Å": "O 2.20, Si 2.30, O 2.38, O 2.40, N 2.44, N 2.73, Hf 3.16", "neighbours_there_Å": "O 2.16, N 2.35, O 2.35, N 2.46, Hf 2.61", "guest_moves_Å": 1.3, "film's_largest_move_Å": 0.8}, {"neighbours_at_the_top_Å": "O 2.20, O 2.22, Hf 2.44, O 2.66", "neighbours_there_Å": "O 2.14, O 2.19, Hf 2.72, Hf 3.22", "guest_moves_Å": 3.6, "film's_largest_move_Å": 1.0, "lesser_sites_passed": 1}], "film's_bonds_changed_at_the_end": {"made": {"Hf–O": 1, "Hf–N": 1}}, "lasting_change_in_the_film_eV": 0.0}}, "cell 2": {"search": "286 pulls and 14 bands met 113 sites and 24 converged saddles, in 9,458 force calls, of which the last 3,941 gained little or nothing.", "barrier_eV": {"r²SCAN": 1.86, "r²SCAN+rVV10": 1.85, "PBEsol": 1.94, "HSE06": 1.9, "DD-PBE0": 1.9}, "r²SCAN": {"lowest_site": {"film's_bonds_changed": "none", "neighbours_Å": "N 2.11, N 2.17, O 2.35, Hf 2.54, Hf 2.77, Hf 2.79", "guest's_Bader_charge_e": -0.09, "guest's_Hirshfeld_moment_μB": 0.74, "highest_filled_level": {"over_the_film's_valence_edge_eV": 0.75, "share_on_the_guest": 0.49}, "lowest_empty_level": {"over_the_film's_valence_edge_eV": 2.12, "share_on_the_guest": 0.58}, "film's_strain_energy_eV": 0.91}, "highest_top": {"distance_from_the_lowest_site_Å": 9.9, "film's_bonds_changed_since_then": {"broken": {"Hf–O": 1}, "made": {"Hf–O": 1}}, "neighbours_Å": "O 2.03, N 2.07, O 2.23, Si 2.33, Hf 2.58, O 2.62", "guest's_Bader_charge_e": 0.01, "cell's_moment_μB": 1.0, "guest's_Hirshfeld_moment_μB": 0.76, "highest_filled_level": {"over_the_film's_valence_edge_eV": 1.05, "share_on_the_guest": 0.48}, "lowest_empty_level": {"over_the_film's_valence_edge_eV": 2.67, "share_on_the_guest": 0.64}, "film's_strain_energy_eV": 2.51}, "hops": [{"top_eV": 0.98, "neighbours_at_the_top_Å": "N 2.13, O 2.21, N 2.43, Hf 2.57, Hf 2.68, Hf 3.33", "next_site_eV": 0.62, "neighbours_there_Å": "N 2.12, O 2.28, O 2.41, N 2.53, Hf 2.65", "guest_moves_Å": 2.6, "film's_largest_move_Å": 1.6, "lesser_sites_passed": 1}, {"top_eV": 1.47, "neighbours_at_the_top_Å": "O 2.26, N 2.31, O 2.33, O 2.35, Hf 2.67, N 2.69, Hf 2.74", "next_site_eV": 0.63, "neighbours_there_Å": "N 2.10, O 2.14, O 2.40, Hf 2.63, Hf 2.69", "guest_moves_Å": 2.2, "film's_largest_move_Å": 1.5, "lesser_sites_passed": 1}, {"top_eV": 0.85, "neighbours_at_the_top_Å": "N 2.01, O 2.26, O 2.62", "next_site_eV": 0.43, "neighbours_there_Å": "N 2.07, O 2.25, O 2.39, Hf 2.90", "guest_moves_Å": 1.5, "film's_largest_move_Å": 0.3, "lesser_sites_passed": 1}, {"top_eV": 1.76, "neighbours_at_the_top_Å": "O 2.08, O 2.12, Hf 2.45", "next_site_eV": 1.33, "neighbours_there_Å": "O 2.09, O 2.09, Hf 2.44, O 2.51, N 2.70", "guest_moves_Å": 2.9, "film's_largest_move_Å": 0.7}, {"top_eV": 1.58, "neighbours_at_the_top_Å": "O 2.00, O 2.15, Hf 2.52, N 2.54", "next_site_eV": 1.23, "neighbours_there_Å": "O 2.19, O 2.21, O 2.25, N 2.49, Hf 2.68, Hf 2.70", "guest_moves_Å": 1.4, "film's_largest_move_Å": 0.6}, {"top_eV": 1.86, "neighbours_at_the_top_Å": "O 2.03, N 2.07, O 2.23, Si 2.33, Hf 2.58, O 2.62", "next_site_eV": 1.35, "guest_moves_Å": 1.6, "film's_largest_move_Å": 1.9}], "film's_bonds_changed_at_the_end": {"broken": {"Hf–O": 2, "Si–N": 1}, "made": {"Hf–O": 2}}, "lasting_change_in_the_film_eV": 0.0}}}, "run_times": ["further relaxations at one charge, in r²SCAN at the searches' cutoff, in our DFT code, 2 runs (111 atoms): 132 to 168 s each on one H100.", "a stretch of the search for hops, in r²SCAN at the searches' cutoff, in our DFT code, 2 runs (111 atoms): 1,842 to 2,693 s each on one H100.", "bands that could complete a lower chain, in r²SCAN at the searches' cutoff, in our DFT code, 2 runs (111 atoms): 36 to 78 s each on one H100.", "single points in r²SCAN, with the search for lower states, in our DFT code, 6 runs (110 to 111 atoms): 262 to 766 s each on 8 vCPUs (AMD EPYC 9755).", "single points in r²SCAN, then r²SCAN+rVV10, then PBEsol, with the search for lower states, in our DFT code, 6 runs (111 atoms): 234 to 352 s each on 8 vCPUs (AMD EPYC 9755).", "single points in HSE06, then DD-PBE0, with the search for lower states, in our DFT code, 6 runs (111 atoms): 28 to 39 s each on one H100.", "relaxations of the film with the guest taken out, in r²SCAN at the searches' cutoff, in our DFT code, 2 runs (110 atoms): 268 to 269 s each on 4 vCPUs (AMD EPYC 9755)."]}